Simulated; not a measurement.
{"formula": "Sc3CoSn3", "space_group": "C2/m", "property": "Bader charges", "method": {"name": "r²SCAN, with Bader's analysis of the density", "program": "our DFT code", "known_error": "In our tests on over 100 crystals, our DFT code's and VASP's mean charges of an element differed by 0.01 e in the median, and by about 0.3 e at most, in perchlorates, where our DFT code's match a calculation with all the electrons."}, "notes": ["Sites are numbered by element in the order of the structure's list, and are given only where an element's atoms differ by 0.05 e or more.", "A Bader charge is not an oxidation state: in a salt it's usually smaller, and in an alloy it also counts how the atoms share the space.", "Our own script averages the atoms' charges, and gives any maximum of the density on a bond between two like atoms of a non-metal or metalloid to those atoms.", "Electrons between the atoms, as in an electride, count as an atom's unless the density has a maximum there.", "The values leave out spin–orbit coupling.", "The remaining notes are on the crystal's structure and ground state.", "r²SCAN puts the magnetic metals Cr, Fe and Co too low in energy beside many of their compounds, so one that has been made can seem unstable, most of all where that element is among its competing phases.", "r²SCAN can give a metal moments that are too large, or that the real one lacks, and can choose the wrong order."], "structure": {"cell": {"a": 10.57, "b": 4.194, "c": 14.272, "beta": 108.55}, "sites": [["Sc", "4i", 0.0261, 0, 0.3829], ["Sc", "4i", 0.0969, 0, 0.9227], ["Sc", "4i", 0.2283, 0, 0.2413], ["Co", "4i", 0.2698, 0, 0.6194], ["Sn", "4i", 0.3502, 0, 0.4588], ["Sn", "4i", 0.3683, 0, 0.9218], ["Sn", "4i", 0.4906, 0, 0.7656]], "relaxed_in": "r²SCAN", "starting_structure": "a guess, made by putting other elements into a known structure and scaling its cell"}, "values": {"mean_charges_e": {"Sc": 1.47, "Co": -0.87, "Sn": -1.18}, "charges_of_unlike_sites_e": {"Sc1": 1.5, "Sc2": 1.43, "Sc3": 1.48, "Sn1": -0.76, "Sn2": -1.39, "Sn3": -1.4}, "mean_basin_volumes_Å3": {"Sc": 12.8, "Co": 19.0, "Sn": 30.9}}, "ground_state": {"method": "r²SCAN", "program": "our DFT code", "energy_above_hull_meV_per_atom": 67, "magnetic_order": "antiferromagnetic"}, "run_times": {"this_property": ["Our DFT code, r²SCAN single point with Bader charges (28 atoms, 192 k-points, spin-polarised): 5.8 min on 16 vCPUs (AMD EPYC)."]}}